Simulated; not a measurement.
{"formula": "SrScGa4", "space_group": "P6/mmm", "property": "orbital make-up of the electronic states", "method": {"name": "r²SCAN, with Löwdin's projections of the states", "program": "our DFT code", "known_error": "In our tests on 61 crystals, our DFT code and VASP agreed within 0.05 eV on a centre and 1 point on a share nine times in ten, but another choice of orbitals often changes a share by 10 to 60% of itself, and typically moves a centre by 0.1 eV, or by 0.3 for an early metal's d and 0.7 for a metal's p."}, "notes": ["Our DFT code projects the states on free atoms' orbitals, made orthogonal by Löwdin's method, and our own script averages over energy, so counts and shares are approximate.", "A shell's centre is the mean energy of the middle 80% of its filled states, over all its element's atoms, and its marks are the means around their 10% and 90% points. Its count includes its share of the bonds, so a formally empty shell has one too.", "Energies are from the Fermi level, and states are counted down to −17 eV. A shell may have gaps between its marks, so its centre is a mean and needn't be a level. Weight in a distant band can pull a mark far out, and the centre too.", "Densities of states are of both spins, and are converged to about 5%, except beside narrow peaks and in dips. Those at the Fermi level are averaged over about 0.1 eV, so beside a steep edge they take in its tail.", "The rest of the states lies in shells that aren't named, such as most elements' outer s, or in no orbital, as between the atoms. Most metals' empty p shells aren't projected on, so their neighbours' counts and shares take in part of that weight.", "The empty d shell of Sr is projected on for the shares, and not for the counts.", "The d shells of Sr and Sc are wide enough to take in part of the neighbours' states, so their weight in the filled states and at the Fermi level can be too high."], "values": {"filled_shells": {"Sc 3d": {"electrons_per_atom": 1.7, "centre_eV": -1.71, "lower_mark_eV": -6.1, "upper_mark_eV": -0.2}, "Ga 4s": {"electrons_per_atom": 1.0, "centre_eV": -7.09, "lower_mark_eV": -9.4, "upper_mark_eV": -3.3}, "Ga 4p": {"electrons_per_atom": 2.6, "centre_eV": -2.74, "lower_mark_eV": -7.3, "upper_mark_eV": -0.5}}, "states_at_the_fermi_level_per_eV_per_atom": 0.28, "mean_states_per_eV_per_atom_in_ranges_from_the_fermi_level": {"−1.5 to 0 eV": 0.48, "−0.3 to 0 eV": 0.38, "0 to 0.3 eV": 0.3, "0 to 1.5 eV": 0.37}, "shares_at_the_fermi_level_percent": {"Ga 4p": 42, "Sc 3d": 34, "Sr 4d": 18, "Ga 4s": 2, "the rest": 3}, "states_at_the_fermi_level_per_eV_per_atom_of_its_element": {"Sr 4d": 0.31, "Sc 3d": 0.58, "Ga 4s": 0.01, "Ga 4p": 0.18}}, "structure": {"cell": {"a": 4.192, "c": 8.619}, "sites": [["Sr", "1a", 0, 0, 0], ["Sc", "1b", 0, 0, 0.5], ["Ga", "4h", "1/3", "2/3", 0.2865]], "relaxed_in": "r²SCAN", "starting_structure": "a calculated one from the Alexandria database"}, "ground_state": {"method": "r²SCAN", "program": "our DFT code", "energy_above_hull_meV_per_atom": 27, "magnetic_order": "none"}, "notes_on_the_results": {"notes": ["Within 1.5 eV of the Fermi level the density of states, per eV and atom and averaged over about 0.1 eV, is highest (0.63) at −0.70 eV. Within 1.5 eV of the Fermi level it is lowest (0.23) at +1.30 eV."]}, "run_times": {"this_property": ["Our DFT code, r²SCAN single point with density of states, 2 runs (6 atoms, 400 k-points, 2,592-point k-mesh for the density of states): 35 to 75 s each on 4 vCPUs (Intel Xeon).", "Of these, the runs added for the analysis of the shells (methods run: r²SCAN) used 5.0 vCPU-minutes.", "Of these, the runs added for the analysis of the Fermi level (methods run: r²SCAN) used 2.3 vCPU-minutes.", "A calculation may also rest on runs that weren't added for it."]}}